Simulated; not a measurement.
{"formula": "CsRb2AsF6", "space_group": "P2_1/c", "property": "orbital make-up of the electronic states", "method": {"name": "r²SCAN, with Löwdin's projections of the states", "program": "our DFT code", "known_error": "In our tests on 61 crystals, our DFT code and VASP agreed within 0.05 eV on a centre and 1 point on a share nine times in ten, but another choice of orbitals often changes a share by 10 to 60% of itself, and typically moves a centre by 0.1 eV, or by 0.3 for an early metal's d and 0.7 for a metal's p."}, "notes": ["Our DFT code projects the states on free atoms' orbitals, made orthogonal by Löwdin's method, and our own script averages over energy, so counts and shares are approximate.", "A shell's centre is the mean energy of the middle 80% of its filled states, over all its element's atoms, and its marks are the means around their 10% and 90% points. Its count includes its share of the bonds, so a formally empty shell has one too.", "What a shell has below the lowest energy that is counted, as in the 2s bands of N, O and F, is left out, so its count can be short.", "Energies are from the valence-band top, and states are counted down to −12 eV, or −17 for Cs 5p, Rb 4p and As 4s. A shell may have gaps between its marks, so its centre is a mean and needn't be a level. Weight in a distant band can pull a mark far out, and the centre too.", "The shares of the highest filled and the lowest empty state are means over any states that are degenerate with them. Those within 0.3 eV can differ, since a flatter band nearby can outweigh that state.", "The empty d shell of Cs isn't projected on, so the other atoms' shares take in part of that weight.", "These states are calculated without spin–orbit coupling, which would split Cs 5p and Rb 4p.", "The remaining notes are on the crystal's structure and ground state.", "The gap of a halide in r²SCAN is typically 25 to 35% too narrow, by our tests."], "caution": "Some of these results are doubtful; see the notes after them.", "values": {"filled_shells": {"Cs 5p": {"electrons_per_atom": 5.9, "centre_eV": -7.17, "lower_mark_eV": -7.3, "upper_mark_eV": -5.9}, "Rb 4p": {"electrons_per_atom": 6.0, "centre_eV": -9.54, "lower_mark_eV": -9.6, "upper_mark_eV": -9.4}, "As 4s": {"electrons_per_atom": 1.8, "centre_eV": -7.22, "lower_mark_eV": -10.2, "upper_mark_eV": -0.1}, "As 4p": {"electrons_per_atom": 1.2, "centre_eV": -5.19, "lower_mark_eV": -5.5, "upper_mark_eV": -5.0}, "F 2p": {"electrons_per_atom": 5.7, "centre_eV": -3.43, "lower_mark_eV": -5.4, "upper_mark_eV": -2.5}}, "shares_within_0.3_eV_of_the_valence_band_top_percent": {"F 2p": 65, "As 4s": 29, "the rest": 5}, "shares_within_0.3_eV_of_the_conduction_band_bottom_percent": {"As 4p": 43, "F 2p": 14, "As 4s": 1, "the rest": 42}, "shares_of_the_highest_filled_state_percent": {"F 2p": 66, "As 4s": 30, "the rest": 4}, "shares_of_the_lowest_empty_state_percent": {"As 4p": 35, "F 2p": 12, "As 4s": 2, "the rest": 50}}, "structure": {"cell": {"a": 6.501, "b": 6.956, "c": 11.186, "beta": 124.28}, "sites": [["Cs", "2a", 0, 0, 0], ["Rb", "4e", 0.2234, 0.0479, 0.7396], ["As", "2d", 0.5, 0, 0.5], ["F", "4e", 0.2035, 0.1589, 0.4647], ["F", "4e", 0.2657, 0.7378, 0.9141], ["F", "4e", 0.4116, 0.0775, 0.2983]], "relaxed_in": "r²SCAN", "starting_structure": "a calculated one from the Alexandria database"}, "ground_state": {"method": "r²SCAN", "program": "our DFT code", "energy_above_hull_meV_per_atom": 89, "magnetic_order": "none"}, "notes_on_the_results": {"notes": ["The highest energy at which Cs 5p holds most of the states is −7.00 eV, and the next band begins 1.60 eV above that. The highest energy at which Rb 4p holds most of the states is −9.40 eV, and the next band begins 2.05 eV above that.", "The rest of the states lies in shells that aren't named, such as most elements' outer s, or in no orbital, as between the atoms. At the conduction-band bottom it is so large that the named shells are a poor description. Most metals' empty p shells aren't projected on, so their neighbours' counts and shares take in part of that weight."]}, "run_times": {"this_property": ["Our DFT code, r²SCAN single point with density of states (20 atoms, 48 k-points, 432-point k-mesh for the density of states): 71 s on 16 vCPUs (Intel Xeon)."]}}